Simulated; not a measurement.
{"material": "amorphous SiO₂/largely crystalline HfO₂ with an oxide layer of 75% Dy and 25% Ge", "family": "dipole layers between amorphous silica and largely crystalline hafnia", "design": {"dopant": "Ge", "codopant": "Dy", "share": 75}, "added_cations_1e14_per_cm2": {"Dy": 5.44, "Ge": 1.81}, "method": "Learned potentials made this structure. NEP89 quenched the two films, and PET-MAD relaxed them, and then, with every mass set to 25 u, melted the middle of the stack at 5000 K, held it at 3200 K for 4.5 ps, cooled it to 1400 K in 9 ps and then to 100 K, and relaxed it. r²SCAN in our DFT code at 500 eV (PAW, Γ point, dipole correction) then relaxed it for up to 12 steps, towards 0.12 eV/Å. Atoms tagged 0 stayed where the potentials put them, and those tagged 2 moved as one body. The undoped stacks' and crystalline oxides' values were calculated beforehand in our DFT code, with the same PAW files. A threshold shift is the vacuum step of a blank, which is the same stack with a layer of HfO₂, less this stack's. The learned potential is poor for open 4f shells, so it melted Y in place of Dy, and only the DFT relaxation tells the two apart. There Dy is trivalent, with its 4f electrons held in the core, so their levels are left out of the gap.", "check_against_measurements": "This method missed its check: for six elements, differences between mean shifts were 0.32 V off, where 0.25 was allowed and predicting no change gives 0.44. That supports a large change's direction, and not its size. The other quantities are unchecked. Measured with Dy alone, in other stacks: about −0.25 V from a 1 nm cap, of which an unknown share reached the interface (Van Elshocht et al., Journal of Vacuum Science and Technology B 27, 209, 2009). No measured shift was compared for Ge.", "limits": "There is no silicon channel, gate metal or fixed charge, and the layer was put at the interface by hand. The potentials have no explicit long-range electrostatics. PET-MAD's energies favour large dipoles more than r²SCAN's do, so it probably exaggerates differences between layers. The slab's free faces can set its gap. The melt's height is fixed by an assumed volume for each oxide, which the added thickness mostly repeats.", "note": "This is one small glass. Its step scatters from glass to glass by 0.6 to 1.2 V, depending on the layer, so only the mean of many is a prediction. A state's shares are as our DFT code divides it among the atoms, and another division would give other shares.", "caution": "Some of these results are doubtful; see the notes after them.", "zero_of_the_shifts": "The blank only adds HfO₂ to HfO₂, which should shift nothing, yet its vacuum step lies 0.26 ± 0.05 V from that of the stack with no layer, for an unknown cause. So the zero of these shifts is unsure by about that much, and those from the blank were mostly more negative than the measured ones.", "threshold_shift_of_all_cells_V": {"mean": -0.312, "standard_error": 0.073, "cells": 125, "mean_from_the_stack_with_no_layer": -0.043}, "r2SCAN": {"vacuum_step_hafnia_less_silica_eV": -2.373, "slab_gap_eV": 3.656, "highest_filled_state_shares": {"O": 0.96, "Si": 0.03, "Hf": 0.0, "Dy": 0.0, "Ge": 0.0}, "lowest_empty_state_shares": {"O": 0.41, "Si": 0.0, "Hf": 0.59, "Dy": 0.0, "Ge": 0.0}, "threshold_shift_V": 0.445, "largest_force_left_eV_per_angstrom": 0.104, "dopants": {"Dy": {"effective_coordination_number": 5.77, "oxygen_bond_angstrom": 2.307, "share_of_its_oxygens_on_Si": 0.38, "share_of_its_oxygens_on_Hf": 0.72}, "Ge": {"effective_coordination_number": 3.95, "oxygen_bond_angstrom": 1.753, "share_of_its_oxygens_on_Si": 0.62, "share_of_its_oxygens_on_Hf": 0.25}}, "Si_O_Si_bridges": 39, "oxygens_on_one_Si": 18, "O_O_bonds": 0}, "structure_from_the_learned_potentials": {"cell_angstrom": [10.5, 10.5, 29.0], "elements": "O O O O Si O O Si Si Si O O Si O O O O Si Si O O O O O Si Si O Si O O O O O Si Si Si O Si Si Si Si O O O O O O Si O O O O O O O O O O Si Si Si O O Si O O Si O O O Si O O O O O Hf O O Hf O O O O Hf O O O O O O O Hf O Hf O Hf O O Hf O O Hf Hf Hf Hf O Hf Hf O O Hf O O Hf O O O O O O Hf Hf O Hf O O O O O Hf Hf Hf O O Hf O Hf O O Hf O O O O Dy O O Ge Dy Dy O O Dy O Dy Ge O O Dy O O O O O", "tags": "101101000001100010010001011001010111111110001101100101011110111010010001211112222122122111112211122211121112211212122121211121121212222212211222111111111111111111111", "positions_angstrom": [[2.457, 7.892, 9.331], [8.428, 9.501, 7.331], [1.178, 2.385, 9.561], [1.064, 7.075, 12.812], [6.46, 1.243, 5.855], [7.925, 7.592, 15.481], [7.334, 5.438, 5.572], [0.918, 10.482, 6.369], [5.293, 10.36, 8.099], [8.407, 6.592, 6.03], [3.147, 2.494, 5.938], [9.305, 5.79, 12.118], [5.931, 9.007, 10.552], [2.041, 4.934, 5.908], [6.105, 4.55, 7.821], [6.341, 0.931, 7.447], [5.194, 10.223, 9.706], [0.314, 2.493, 8.182], [7.405, 8.448, 8.027], [0.965, 0.866, 11.98], [0.814, 1.424, 7.091], [8.409, 8.034, 5.2], [5.873, 8.886, 7.638], [4.824, 5.415, 9.853], [0.693, 5.272, 6.776], [3.794, 1.748, 12.649], [5.353, 2.284, 12.386], [3.574, 0.929, 5.983], [9.287, 2.164, 8.575], [5.16, 2.869, 9.794], [3.861, 0.274, 7.459], [10.378, 5.291, 15.051], [2.281, 0.068, 5.471], [1.351, 9.098, 9.095], [9.013, 2.481, 16.195], [0.428, 5.788, 12.086], [4.475, 5.521, 12.45], [1.18, 6.848, 9.452], [8.773, 1.6, 10.03], [3.151, 6.033, 16.174], [9.835, 0.699, 11.922], [7.872, 6.982, 7.522], [10.147, 10.115, 5.42], [5.003, 0.852, 5.185], [6.266, 9.618, 12.046], [0.129, 8.123, 9.646], [0.218, 3.897, 7.44], [6.217, 2.649, 11.008], [3.169, 1.774, 11.168], [9.927, 5.966, 6.005], [1.153, 6.205, 8.003], [6.74, 6.488, 11.57], [7.592, 0.254, 5.194], [8.052, 1.268, 15.695], [3.555, 4.084, 7.948], [7.178, 1.573, 10.265], [4.833, 7.834, 10.814], [9.442, 0.135, 10.386], [1.766, 1.278, 10.598], [6.264, 4.364, 6.19], [5.15, 6.27, 11.196], [1.911, 10.399, 9.806], [0.976, 5.724, 10.548], [4.898, 4.13, 8.862], [9.284, 10.41, 13.16], [6.743, 2.852, 5.74], [3.355, 4.049, 6.323], [9.33, 2.227, 11.474], [0.94, 9.397, 7.573], [4.732, 4.597, 5.634], [8.635, 9.6, 5.722], [7.256, 8.574, 9.668], [4.604, 9.516, 22.0], [6.254, 9.932, 14.88], [9.945, 9.287, 18.747], [6.122, 8.234, 19.144], [8.644, 5.735, 15.81], [7.373, 0.769, 23.76], [2.075, 9.514, 21.794], [0.833, 2.516, 23.382], [7.372, 7.772, 23.771], [7.542, 9.704, 17.35], [7.372, 4.265, 23.766], [4.929, 4.27, 23.808], [1.118, 3.835, 14.455], [4.929, 7.764, 23.811], [4.608, 2.518, 21.995], [9.836, 6.348, 17.507], [7.162, 6.024, 17.74], [6.236, 4.134, 19.691], [3.296, 4.296, 20.286], [2.319, 9.398, 18.472], [6.078, 2.516, 23.388], [9.851, 9.515, 22.003], [6.511, 6.18, 19.638], [4.722, 6.018, 18.807], [4.443, 9.578, 19.233], [4.931, 0.768, 23.811], [7.324, 6.025, 21.811], [6.076, 9.516, 23.392], [0.91, 4.341, 12.64], [8.497, 7.454, 20.058], [9.749, 2.483, 19.532], [0.827, 6.016, 23.384], [2.425, 2.609, 19.608], [0.999, 9.67, 19.842], [0.848, 3.83, 19.267], [3.49, 7.766, 22.28], [6.072, 6.017, 23.392], [8.932, 4.334, 20.129], [9.565, 2.132, 17.676], [8.737, 7.768, 22.293], [0.983, 7.192, 19.616], [7.322, 9.518, 21.807], [5.631, 2.194, 19.788], [4.606, 6.018, 21.992], [10.185, 4.27, 23.813], [8.708, 0.8, 20.183], [2.126, 7.769, 23.758], [4.865, 9.944, 17.319], [9.853, 6.02, 21.999], [2.872, 6.133, 19.561], [6.138, 0.937, 16.438], [3.61, 0.844, 20.184], [3.492, 4.267, 22.276], [6.088, 0.206, 19.776], [4.109, 2.7, 18.491], [2.079, 2.519, 21.794], [3.584, 7.903, 20.224], [2.126, 4.263, 23.751], [9.868, 6.048, 19.421], [3.494, 0.766, 22.277], [8.74, 4.268, 22.291], [10.186, 0.768, 23.811], [9.855, 2.52, 21.999], [0.831, 9.514, 23.384], [7.285, 5.088, 14.101], [8.743, 0.768, 22.288], [2.126, 0.764, 23.748], [6.627, 2.058, 18.062], [7.867, 9.552, 19.294], [2.076, 6.023, 21.798], [10.184, 7.764, 23.815], [7.328, 2.522, 21.805], [2.526, 7.44, 15.697], [2.032, 8.558, 13.897], [3.86, 0.238, 13.279], [2.742, 4.759, 15.259], [7.68, 5.292, 12.398], [5.828, 4.121, 17.393], [0.915, 7.981, 17.168], [0.887, 1.185, 19.738], [5.399, 2.648, 15.72], [4.783, 4.277, 14.12], [4.79, 5.878, 16.078], [6.12, 7.996, 16.661], [5.232, 9.554, 13.47], [4.267, 8.22, 13.914], [3.085, 2.772, 13.669], [8.772, 9.669, 15.086], [2.385, 5.956, 17.623], [0.369, 9.074, 15.411], [7.125, 3.883, 11.474], [8.12, 3.848, 16.398], [10.29, 2.55, 15.201]]}, "structure_after_r2SCAN": {"cell_angstrom": [10.5, 10.5, 29.0], "elements": "O O O O Si O O Si Si Si O O Si O O O O Si Si O O O O O Si Si O Si O O O O O Si Si Si O Si Si Si Si O O O O O O Si O O O O O O O O O O Si Si Si O O Si O O Si O O O Si O O O O O Hf O O Hf O O O O Hf O O O O O O O Hf O Hf O Hf O O Hf O O Hf Hf Hf Hf O Hf Hf O O Hf O O Hf O O O O O O Hf Hf O Hf O O O O O Hf Hf Hf O O Hf O Hf O O Hf O O O O Dy O O Ge Dy Dy O O Dy O Dy Ge O O Dy O O O O O", "tags": "101101000001100010010001011001010111111110001101100101011110111010010001211112222122122111112211122211121112211212122121211121121212222212211222111111111111111111111", "positions_angstrom": [[2.739, 7.914, 9.02], [8.428, 9.501, 7.331], [1.24, 2.378, 9.528], [1.384, 6.934, 12.77], [6.46, 1.243, 5.855], [8.4, 7.5, 15.217], [7.334, 5.438, 5.572], [0.918, 10.482, 6.369], [5.293, 10.36, 8.099], [8.407, 6.592, 6.03], [3.147, 2.494, 5.938], [9.65, 5.656, 11.834], [6.024, 8.991, 10.525], [2.041, 4.934, 5.908], [6.105, 4.55, 7.821], [6.341, 0.931, 7.447], [5.222, 10.181, 9.713], [0.314, 2.493, 8.182], [7.405, 8.448, 8.027], [1.127, 0.809, 11.858], [0.814, 1.424, 7.091], [8.409, 8.034, 5.2], [5.873, 8.886, 7.638], [4.863, 5.396, 9.885], [0.693, 5.272, 6.776], [4.014, 1.56, 12.527], [5.552, 2.156, 12.29], [3.574, 0.929, 5.983], [9.287, 2.164, 8.575], [5.258, 2.853, 9.746], [3.861, 0.274, 7.459], [10.84, 5.154, 14.882], [2.281, 0.068, 5.471], [1.583, 9.101, 9.008], [9.528, 2.357, 15.961], [0.789, 5.681, 11.95], [4.757, 5.483, 12.503], [1.514, 6.857, 9.391], [8.854, 1.489, 9.997], [3.639, 5.809, 15.965], [10.014, 0.554, 11.808], [7.872, 6.982, 7.522], [10.147, 10.115, 5.42], [5.003, 0.852, 5.185], [6.542, 9.622, 11.941], [0.517, 8.119, 9.794], [0.218, 3.897, 7.44], [6.366, 2.584, 10.898], [3.329, 1.72, 11.091], [9.927, 5.966, 6.005], [1.153, 6.205, 8.003], [6.986, 6.382, 11.42], [7.592, 0.254, 5.194], [8.572, 1.129, 15.531], [3.555, 4.084, 7.948], [7.258, 1.45, 10.183], [4.985, 7.796, 10.936], [9.596, 0.047, 10.26], [1.915, 1.265, 10.5], [6.264, 4.364, 6.19], [5.359, 6.207, 11.204], [2.149, 10.416, 9.681], [1.508, 5.72, 10.487], [4.898, 4.13, 8.862], [9.548, 10.171, 13.009], [6.743, 2.852, 5.74], [3.355, 4.049, 6.323], [9.392, 2.062, 11.467], [0.94, 9.397, 7.573], [4.732, 4.597, 5.634], [8.635, 9.6, 5.722], [7.324, 8.548, 9.649], [5.196, 9.322, 21.737], [6.79, 9.932, 14.707], [10.52, 9.114, 18.474], [6.681, 8.086, 18.959], [9.103, 5.634, 15.612], [7.965, 0.576, 23.497], [2.668, 9.32, 21.531], [1.425, 2.322, 23.12], [7.965, 7.578, 23.509], [8.047, 9.559, 17.106], [7.965, 4.071, 23.503], [5.522, 4.076, 23.546], [1.552, 3.694, 14.248], [5.522, 7.57, 23.548], [5.201, 2.324, 21.732], [10.361, 6.2, 17.306], [7.695, 5.881, 17.436], [6.825, 4.015, 19.452], [3.904, 4.092, 20.028], [2.875, 9.183, 18.219], [6.67, 2.323, 23.126], [10.444, 9.322, 21.74], [7.111, 6.064, 19.34], [5.294, 5.861, 18.557], [5.031, 9.401, 19.002], [5.523, 0.575, 23.548], [7.916, 5.831, 21.548], [6.669, 9.322, 23.129], [1.257, 4.207, 12.443], [9.093, 7.25, 19.796], [10.342, 2.29, 19.277], [1.42, 5.823, 23.122], [3.02, 2.414, 19.339], [1.57, 9.479, 19.583], [1.446, 3.666, 19.035], [4.082, 7.573, 22.017], [6.665, 5.824, 23.129], [9.527, 4.125, 19.89], [10.167, 2.03, 17.413], [9.329, 7.574, 22.03], [1.555, 7.029, 19.397], [7.915, 9.324, 21.544], [6.279, 2.066, 19.567], [5.199, 5.825, 21.729], [10.778, 4.077, 23.55], [9.306, 0.609, 19.924], [2.718, 7.576, 23.495], [5.396, 9.779, 17.09], [10.445, 5.826, 21.736], [3.472, 5.944, 19.332], [6.69, 0.807, 16.312], [4.166, 0.637, 19.94], [4.085, 4.074, 22.014], [6.68, 0.063, 19.512], [4.742, 2.493, 18.266], [2.672, 2.325, 21.531], [4.16, 7.725, 19.978], [2.719, 4.07, 23.488], [10.491, 5.828, 19.192], [4.087, 0.573, 22.014], [9.333, 4.075, 22.029], [10.778, 0.574, 23.549], [10.448, 2.326, 21.736], [1.424, 9.32, 23.121], [7.724, 5.008, 13.926], [9.336, 0.574, 22.026], [2.718, 0.571, 23.485], [7.287, 1.972, 17.871], [8.422, 9.361, 19.014], [2.669, 5.829, 21.535], [10.776, 7.571, 23.553], [7.921, 2.329, 21.542], [2.98, 7.178, 15.448], [2.511, 8.383, 13.751], [4.14, 0.017, 13.108], [3.219, 4.502, 15.129], [8.011, 5.217, 12.207], [6.404, 3.99, 17.175], [1.454, 7.782, 16.964], [1.482, 1.002, 19.473], [5.917, 2.484, 15.548], [5.196, 4.016, 13.973], [5.272, 5.699, 15.848], [6.446, 7.891, 16.111], [5.657, 9.533, 13.422], [4.931, 8.177, 14.185], [3.375, 2.544, 13.617], [9.321, 9.524, 14.984], [2.909, 5.786, 17.428], [0.935, 8.919, 15.208], [7.282, 3.802, 11.39], [8.633, 3.714, 16.151], [10.764, 2.366, 14.921]]}, "notes_on_the_results": {"known_limit": "Where our DFT code holds a lanthanide's 4f shell in the core, it uses pslibrary's PAW files with an added f projector. That projector was set by agreement with VASP, so a repeat in VASP isn't wholly independent. "}, "run_times": ["melt and quench of 2 cells with the learned potential PET-MAD, 64 runs (165 atoms): 2,456 to 5,057 s each on 4 vCPUs (AMD EPYC, Intel Xeon).", "r²SCAN relaxation in our DFT code, 128 runs (165 atoms): 150 to 1,393 s each on 16 vCPUs (AMD EPYC, Intel Xeon).", "HSE06 single point in our DFT code, 3 runs (165 atoms): 461 to 1,679 s each on 16 vCPUs (AMD EPYC, Intel Xeon)."]}